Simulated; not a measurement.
{"formula": "KCd4SbP2", "space_group": "R-3m", "property": "a calculation that gave no result", "of": {"calculation": "an absorption spectrum with spin–orbit coupling", "settings": {"gap": "HSE06", "wavelength": 589, "thickness": 500}}, "method": {"name": "an absorption spectrum with spin–orbit coupling, for the crystal as relaxed in r²SCAN+rVV10", "program": "dft"}, "notes": ["The remaining notes are on the crystal's structure and ground state.", "The ground state's two gaps alone don't show whether spin–orbit coupling has inverted the bands.", "With spin–orbit coupling a gap in r²SCAN+rVV10 is usually too narrow, unless the bands are inverted, so it needn't be nearer the real one than the gap without."], "caution": "The crystal's structure or ground state is in some doubt; see the notes after the results.", "structure": {"cell": {"a": 4.449, "c": 36.522}, "sites": [["K", "3a", 0, 0, 0], ["Cd", "6c", 0, 0, 0.2036], ["Cd", "6c", 0, 0, 0.4045], ["Sb", "3b", 0, 0, 0.5], ["P", "6c", 0, 0, 0.2741]], "relaxed_in": "r²SCAN+rVV10", "starting_structure": "a calculated one, made by putting other elements into a structure from the Materials Project or the Crystallography Open Database and relaxing it with the learned potential PET-OMat"}, "ground_state": {"method": "r²SCAN+rVV10", "program": "dft", "energy_above_hull_meV_per_atom": 4, "magnetic_order": "none"}, "notes_on_the_results": {"notes": ["It stopped with an error.", "The remaining notes are on the crystal's structure and ground state.", "In r²SCAN+rVV10, a gap as narrow as this crystal's is often half the real one, or less."]}, "run_times": {"this_calculation": ["r²SCAN single point, 2 runs (8 atoms): 8 s (50 k-points) and 12 s (196 k-points) on 4 vCPUs (Intel Xeon).", "r²SCAN single point with band energies, 2 runs (8 atoms, 98 k-points): 13 s (bands at 3 k-points) and 31 s (bands at 88 k-points) on 4 vCPUs (Intel Xeon).", "r²SCAN+SOC single point with band energies (8 atoms, 100 k-points, with a search for the band edges over many further k-points): 21 s on 16 vCPUs (Intel Xeon).", "r²SCAN+SOC ground state and band symmetries (8 atoms, 6×6×6 k-mesh): 53 s on 16 vCPUs (Intel Xeon).", "r²SCAN single point with independent-particle optics (8 atoms, 392 k-points, 10,584-point k-mesh for the optics, 96 bands): 85 s on 16 vCPUs (Intel Xeon).", "r²SCAN+SOC single point with independent-particle optics, stopped by an error, 3 runs (8 atoms, 392 k-points, 10,584-point k-mesh for the optics, 78 empty bands): 17 to 19 min each on 32 vCPUs (Intel Xeon), summing to 53 min.", "Together these used 29 vCPU-hours."]}}